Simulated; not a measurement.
{"formula": "Be2SnGeAs4", "space_group": "I-4", "property": "point defect", "of": {"defect": "O on As's site"}, "method": {"name": "r²SCAN supercell at one k-point, searched from several starting structures in PBEsol, corrected for its size, and set against HSE06's band edges", "program": "VASP 6.6.1, with our DFT code for the band edges and the permittivity, and pydefect 0.10.1 for the correction", "known_error": "Twenty donors' levels were 0.15 eV from measured ones on average, but the seven deeper than 0.1 eV were 0.4 off and the worst 1.4; formation energies were 0.5 eV off for Schottky and Frenkel pairs, nearly all in halides, and a like calculation of neutral oxygen vacancies was 0.8 eV off."}, "notes": ["Charges from +1 to −3 were calculated, in a supercell of 48 atoms whose images lie 10.3 Å apart. There, at one mean-value k-point, away from Γ, VASP relaxed 17 defect structures with PBEsol, and then, with r²SCAN, the best at each charge that the defect held. A relaxation stops, often at its first step in the second functional, once it is predicted to gain under 4 meV more in the first or 8 meV in the second, and that gain is counted. One that runs out of steps may have up to 50 meV left. The size correction (after Kumagai and Oba) uses a static permittivity of 12.8 to 12.9 by axis.", "O₂ is taken as no richer than at 1000 K and 1 bar, and all else is at 0 K.", "The remaining notes are on the crystal's structure and ground state.", "With spin–orbit coupling a gap in r²SCAN is usually too narrow, so it needn't be nearer the real one than the gap without."], "caution": "Some of these results are doubtful; see the notes after them.", "values": {"host_band_gap_eV": 1.3, "stable_charges": [1, 0, -1, -2], "transition_levels": [{"charges": "+1/0", "above_valence_band_eV": 0.1, "below_conduction_band_eV": 1.21}, {"charges": "0/-1", "above_valence_band_eV": 0.33, "below_conduction_band_eV": 0.98}, {"charges": "-1/-2", "above_valence_band_eV": 1.05, "below_conduction_band_eV": 0.26}], "formation_energy_with_fermi_level_at_valence_band_top_eV": {"+1": 3.52, "0": 3.61, "-1": 3.94, "-2": 4.99, "-3": 6.32}, "formation_energy_with_fermi_level_in_mid_gap_eV": 3.29, "growth_for_these_energies": {"favours_the_defect": "most", "chemical_potentials_from_elements_at_0_K_eV": {"O": -5.17, "As": -0.07}, "in_equilibrium_with": ["the phases into which the crystal would decompose, in its place", "solid BeGeAs₂ from the Materials Project", "solid SnAs (structure by analogy)", "solid BeO from the Materials Project"]}, "unpaired_electrons": {"+1": 0, "0": 1, "-1": 0, "-2": 1}, "capture_of_a_carrier": {"charge_before": 0, "captures": "electron", "zero_phonon_line_eV": 0.98, "relaxation_energy_eV": 0.56, "mean_phonon_energy_meV": 23, "huang_rhys_factor": 23.8, "classical_barrier_to_nonradiative_capture_eV": 0.08, "emission_peak_if_radiative_eV": 0.42, "emission_width_at_300_K_eV": 0.41}}, "structure": {"cell": {"a": 5.509, "c": 11.079}, "sites": [["Be", "2a", 0, 0, 0], ["Be", "2c", 0, 0.5, 0.25], ["Sn", "2b", 0, 0, 0.5], ["Ge", "2d", 0, 0.5, 0.75], ["As", "8g", 0.21, 0.2363, 0.1298]], "relaxed_in": "r²SCAN", "starting_structure": "a calculated one from the Open Quantum Materials Database"}, "ground_state": {"method": "r²SCAN", "program": "our DFT code", "energy_above_hull_meV_per_atom": 11, "magnetic_order": "none"}, "notes_on_the_results": {"notes": ["Aligned by the mean electrostatic potential, HSE06's valence-band top lies 0.19 eV below r²SCAN's, and its conduction-band bottom 0.17 eV above r²SCAN's, whose gap is 0.94 eV with the supercell's settings. These values leave out spin–orbit coupling, which narrows the ground state's gap by 0.10 eV. Unless it is said below, a deep level stays put while those edges move, so its depth changes by that edge's shift.", "At a charge of +1, it has 2 Be at 1.63 Å and 1 Sn at 2.19 Å, where As had 2 Be at 2.26 to 2.29 Å, 1 Ge at 2.45 Å and 1 Sn at 2.59 Å (of which 1 Ge is now 3.43 Å away), and lies 0.5 Å off the site. At a charge of 0, with one unpaired electron and 47% of the atoms' spin on one Ge, it has 2 Be at 1.63 Å and 1 Sn at 2.19 Å, where As had 2 Be at 2.26 to 2.29 Å, 1 Ge at 2.45 Å and 1 Sn at 2.59 Å (of which 1 Ge is now 3.16 Å away), and lies 0.6 Å off the site. At a charge of −1, it has 2 Be at 1.57 Å and 1 Sn at 2.27 Å, where As had 2 Be at 2.26 to 2.29 Å, 1 Ge at 2.45 Å and 1 Sn at 2.59 Å (of which 1 Ge is now 3.10 Å away), and lies 0.8 Å off the site. At a charge of −2, with one unpaired electron and 49% of the atoms' spin on one Sn, one Ge and one As, it has 2 Be at 1.52 Å and 1 Sn at 2.57 Å, where As had 2 Be at 2.26 to 2.29 Å, 1 Ge at 2.45 Å and 1 Sn at 2.59 Å (of which 1 Ge is now 3.08 Å away), and lies 0.9 Å off the site.", "These energies put the crystal 11 meV per atom above its competing phases of other formulas, which is within the functional's error, so it is taken as level with them, which narrows the chemical potentials' range or fixes them.", "At a charge of 0 the defect can capture an electron from the conduction-band bottom, which frees 0.98 eV. The atoms then move, by 7.4 amu^½ Å in mass-weighted distance, and give 0.56 eV to phonons, so the emission peaks at 0.42 eV. Of that relaxation, 0.02 eV is the correction for the cell's size, mostly for the ions' polarisation beyond it. The motion and its forces are only those within the cell. By the forces that set off that motion, the phonons' mean energy is 23 meV, and so the Huang–Rhys factor is 24. That makes the band 0.27 eV wide at half its height in the cold, and 0.41 eV at 300 K. The two states' parabolas cross 0.08 eV up, which is the classical barrier to capture without light. Any error in HSE06's gap passes into these energies. Stiff modes rule the phonons' mean energy, so the Huang–Rhys factor is a lower bound. In our tests in GaN, this method's emission peaks were 0.15 to 0.9 eV too low.", "That near the conduction-band bottom, and at so high a charge, (−1/−2) may not lie in the gap at all, given the error of the correction for the cell's size. Not every starting structure settled in the search for a distortion that traps a hole at a charge of −1, so a lower state at a charge of 0 may have been missed.", "The size correction reaches 1.7 eV, so the energy at a charge of −3 is less sure. The level (+1/0) lies inside r²SCAN's own valence band, and would leave the gap if it moved with that edge to HSE06's. The level (+1/0) lies so near the valence-band top that the charge +1 may not be stable. The charge 0 is stable by only 0.12 eV, which is within this method's error, so it may not be stable at all. Only the nearest neighbours are listed, so longer bonds may be left out.", "The remaining notes are on the crystal's structure and ground state.", "At its size, the gap in r²SCAN is typically 20 to 40% too narrow, by our tests, and can be under half the real one."]}, "run_times": {"this_property": ["Our DFT code, r²SCAN single point (8 atoms, 4×4×4 k-mesh): 7 s on 4 vCPUs (AMD EPYC).", "Our DFT code, HSE06 single point with band energies (8 atoms, 5×5×5 k-mesh, bands at 2 k-points): 60 s on 16 vCPUs (AMD EPYC).", "Our DFT code, r²SCAN single point with band energies (8 atoms, 128 k-points, bands at 4 k-points): 23 s on 4 vCPUs (Intel Xeon).", "Our DFT code, r²SCAN DFPT Γ-point phonons, permittivity and Born charges with their ground state (8 atoms, 128 k-points, 432-point k-mesh for the density and further k-points of its own for the field's response): 59 s on 16 vCPUs (AMD EPYC).", "pydefect, finite-size charge corrections, 20 runs: 2 to 3 s each on 4 vCPUs (AMD EPYC), summing to 51 s.", "Its runs, timed or not, include those on the perfect crystal, and any on an element, but not those behind its hull of competing phases."]}}